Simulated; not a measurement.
{"formula": "ZrAl2", "space_group": "P6_3/mmc", "property": "orbital make-up of the electronic states", "method": {"name": "r²SCAN, with Löwdin's projections of the states", "program": "our DFT code", "known_error": "In our tests on 61 crystals, our DFT code and VASP agreed within 0.05 eV on a centre and 1 point on a share nine times in ten, but another choice of orbitals often changes a share by 10 to 60% of itself, and typically moves a centre by 0.1 eV, or by 0.3 for an early metal's d and 0.7 for a metal's p."}, "notes": ["Our DFT code projects the states on free atoms' orbitals, made orthogonal by Löwdin's method, and our own script averages over energy, so counts and shares are approximate.", "A shell's centre is the mean energy of the middle 80% of its filled states, over all its element's atoms, and its marks are the means around their 10% and 90% points. Its count includes its share of the bonds, so a formally empty shell has one too.", "Energies are from the Fermi level, and states are counted down to −17 eV. A shell may have gaps between its marks, so its centre is a mean and needn't be a level. Weight in a distant band can pull a mark far out, and the centre too.", "Densities of states are of both spins, and are converged to about 5%, except beside narrow peaks and in dips. Those at the Fermi level are averaged over about 0.1 eV, so beside a steep edge they take in its tail.", "The rest of the states lies in shells that aren't named, such as most elements' outer s, or in no orbital, as between the atoms. Most metals' empty p shells aren't projected on, so their neighbours' counts and shares take in part of that weight."], "caution": "The crystal's structure or ground state is in some doubt; see the notes after the results.", "structure": {"cell": {"a": 5.282, "c": 8.729}, "sites": [["Zr", "4f", "1/3", "2/3", 0.0646], ["Al", "2a", 0, 0, 0], ["Al", "6h", 0.8292, 0.6584, 0.25]], "relaxed_in": "r²SCAN", "starting_structure": "a calculated one from the Materials Project"}, "values": {"filled_shells": {"Zr 4d": {"electrons_per_atom": 3.2, "centre_eV": -1.7, "lower_mark_eV": -4.8, "upper_mark_eV": -0.3}, "Al 3p": {"electrons_per_atom": 2.3, "centre_eV": -3.68, "lower_mark_eV": -7.7, "upper_mark_eV": -1.2}}, "states_at_the_fermi_level_per_eV_per_atom": 0.3, "mean_states_per_eV_per_atom_in_ranges_from_the_fermi_level": {"−1.5 to 0 eV": 0.58, "−0.3 to 0 eV": 0.44, "0 to 0.3 eV": 0.21, "0 to 1.5 eV": 0.47}, "shares_at_the_fermi_level_percent": {"Zr 4d": 82, "Al 3p": 11, "the rest": 7}, "states_at_the_fermi_level_per_eV_per_atom_of_its_element": {"Zr 4d": 0.74, "Al 3p": 0.048}}, "ground_state": {"method": "r²SCAN", "program": "our DFT code", "energy_above_hull_meV_per_atom": 0, "magnetic_order": "none"}, "notes_on_the_results": {"notes": ["Within 1.5 eV of the Fermi level the density of states, per eV and atom and averaged over about 0.1 eV, is highest (0.78) at −0.80 eV. Within 1.5 eV of the Fermi level it is lowest (0.20) at +0.15 eV.", "The remaining notes are on the crystal's structure and ground state.", "Learned potentials relaxed some other structures of this formula and put them higher, and DFT didn't calculate them, so one may still be lower."]}, "run_times": {"this_property": ["Our DFT code, r²SCAN single point with density of states (12 atoms, 256 k-points, 1,568-point k-mesh for the density of states): 14 s on 16 vCPUs (Intel Xeon)."]}}